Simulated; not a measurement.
{"formula": "LaAu6Al", "space_group": "P4/mmm", "property": "plasma frequency and Fermi velocity", "method": {"name": "r²SCAN", "program": "The DFT code and BoltzTraP2 26.3.1", "known_error": "In our tests on 28 metals, its plasma frequencies missed the measured ones by 13% in the median and were mostly too high, most of all in the magnets Fe and FeSn, at 1.7 and 2.6 times the measured."}, "notes": ["BoltzTraP2 interpolated the bands from 5520 irreducible k-points. The sums over the Fermi surface are at 300 K, without spin–orbit coupling. The plasma frequency is Drude's, unscreened. All electrons are taken to have one mean free path λ, which isn't calculated. Correlations that make electrons heavier are left out."], "structure": {"cell": {"a": 4.135, "c": 9.665}, "sites": [["La", "1a", 0, 0, 0], ["Au", "2h", 0.5, 0.5, 0.1382], ["Au", "4i", 0, 0.5, 0.3388], ["Al", "1b", 0, 0, 0.5]], "relaxed_in": "r²SCAN", "starting_structure": "a calculated one from the Alexandria database"}, "values": {"plasma_frequency_eV": 5.23, "rms_fermi_velocity_1e5_m_per_s": 7.83, "resistivity_times_mean_free_path_1e-16_ohm_m2": 15.3, "lowest_plasma_frequency_eV": 3.27, "highest_plasma_frequency_eV": 5.98, "resistivity_times_mean_free_path_along_best_axis_1e-16_ohm_m2": 12.3, "resistivity_times_mean_free_path_along_worst_axis_1e-16_ohm_m2": 29.9}, "ground_state": {"method": "r²SCAN", "program": "dft", "energy_above_hull_meV_per_atom": 73, "magnetic_order": "none"}, "notes_on_the_results": {"notes": ["The plasma frequency is 5.98 eV in the ab plane and 3.27 along c, with a root mean square of 5.23. On their own k-mesh, these sums have 0.35 states per eV and atom at the Fermi level.", "The resistivity times λ is 12.3 × 10⁻¹⁶ Ω m² in the ab plane and 29.9 along c, with a harmonic mean of 15.3."]}, "run_times": {"this_property": ["r²SCAN single point with band energies, 2 runs (8 atoms, 256 k-points): 9 s (bands at 56 k-points) and 11 s (bands at 126 k-points) on 4 vCPUs (AMD EPYC).", "r²SCAN single point with band energies, 14 runs (8 atoms, 256 k-points): from 6 s (bands at 312 k-points) to 48 s (bands at 1,104 k-points) on 16 vCPUs, summing to 4.0 min.", "BoltzTraP2, band interpolation and Boltzmann transport, 5 runs (8 atoms, 7 bands): from 10 s (56 irreducible k-points) to 37 s (2,023 irreducible k-points) on 4 vCPUs (Intel Xeon), summing to 91 s.", "BoltzTraP2, band interpolation and Boltzmann transport (8 atoms, 7 bands, 5,520 irreducible k-points): 2.6 min on 32 vCPUs (AMD EPYC).", "Together these used 2.6 vCPU-hours."]}}